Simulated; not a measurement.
{"formula": "BaIrGeBi", "space_group": "P4/nmm", "property": "band gap", "method": {"name": "HSE06, without phonons or spin–orbit coupling, but for the values that name the coupling", "program": "dft", "known_error": "In our tests HSE06 closed several narrow gaps, of up to 0.3 eV, and an optical one of 0.75 eV. A zero can also be false where the real crystal has a lower symmetry."}, "structure": {"origin_choice": 2, "cell": {"a": 4.318, "c": 11.745}, "sites": [["Ba", "2c", 0.25, 0.25, 0.2424], ["Ir", "2a", 0.75, 0.25, 0], ["Ge", "2c", 0.25, 0.25, 0.8948], ["Bi", "2b", 0.75, 0.25, 0.5]], "relaxed_in": "r²SCAN+rVV10", "starting_structure": "a calculated one from the Alexandria database"}, "values": {"band_gap_eV": 0.0, "band_gap_with_spin_orbit_eV": 0.0}, "ground_state": {"method": "r²SCAN+rVV10", "program": "dft", "energy_above_hull_meV_per_atom": 92, "band_gap_eV": 0.0, "band_gap_with_spin_orbit_eV": 0.0, "magnetic_order": "none"}, "notes_on_the_results": {"notes": ["When HSE06 is made self-consistent with spin–orbit coupling, there is still no gap."]}, "run_times": {"this_property": ["HSE06 single point with band energies (8 atoms, 147 k-points, bands at 10 k-points): 32 s on 16 vCPUs (AMD EPYC).", "r²SCAN+SOC single point with band energies (8 atoms, 128 k-points, with a search for the band edges over many further k-points): 13 s on 16 vCPUs (AMD EPYC).", "HSE06+SOC single point with band energies (8 atoms, 147 k-points, bands at 4 k-points): 2.5 min on 32 vCPUs (AMD EPYC).", "r²SCAN single point, 2 runs (8 atoms): 8 s (50 k-points) and 16 s (384 k-points) on 4 vCPUs.", "r²SCAN single point with band energies (8 atoms, 196 k-points, bands at 121 k-points): 8 s on 16 vCPUs (AMD EPYC).", "Together these used 96 vCPU-minutes."]}}